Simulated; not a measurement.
{"film": "amorphous In–Ga–Zn oxide (In:Ga:Zn = 3:1:1)", "defect": "an oxygen vacancy", "method": "Plane-wave PAW DFT in VASP 6.6.1, with the potentials In_d, Ga_d_GW, Zn, O and H, at 450 eV, in a periodic amorphous cell of about 72 metal atoms, made self-consistent at the one k-point (¼, ¼, ¼). Each run begins with a rough one in PBEsol, which in a charged cell gives a BRMIX warning, as it starts from neutral atoms. Every run is a single point at a structure that r²SCAN relaxed in our DFT code, in a cell that a learned potential had quenched. A defect's structure is a minimum from a search about one site. It needn't be the lowest there, nor its charge the stable one. The cell has one defect for about 100 O, and a uniform background cancels any charge. Its O are matched to the perfect film's by the least movement, which also names any vacant site, and a distance from the defect is from the nearest of that site and its H. r²SCAN and LAK are meta-GGAs, and HSE06 is a screened hybrid. A shift is a core electron's binding energy, as XPS sees it, less its element's mean in the perfect cell. An initial-state shift has no hole, and is that of the depth of r²SCAN's 1s level, for the metals too. A shift with the hole comes from the cost in total energy of taking an electron from one atom's O 1s, In 3d, Ga 2p or Zn 2p shell and out of the cell, while the valence electrons relax, without spin, and the atoms and the other core electrons are held. That cost less the 1s level's depth is set against its mean over eight O, or two atoms of that metal, drawn at random from the perfect cell, and the difference is added to the initial-state shift. A defect's cell is aligned with the perfect one on the levels of the half of the atoms that lie furthest from the defect. The atoms described are any hydroxyl's O, the nearest metal to any H on metal and, where electrons are trapped, the nearby metal or pair of metals whose spheres gain most s electrons in r²SCAN. Beside an H, those must also match the metals that hold the electrons in our DFT code. If that leaves no O or no metal, the most changed one is added, which is that within 4 Å whose 1s level the defect moves most, up or down. In, Ga and Zn count as bonded to O within 2.65, 2.35 and 2.5 Å, and to H within 2.45, 2.2 and 2.25, and H to O within 1.3.", "film's_making": "The film is modelled by 8 cubic, periodic and stoichiometric cells of 168 atoms, with no surface and no hydrogen of their own. A learned potential cooled each from a melt, at 10 K/ps from 1,900 to 700 K, at no pressure. r²SCAN relaxed the cells to zero pressure, though a cube keeps a shear stress of about 1 GPa, and aged them: it put a vacancy (neutral, and +2) or a proton at each O, or a hydride beside each metal atom, relaxed, undid that and relaxed again, and kept any form that was over 0.04 eV lower with no O–O or metal–metal bond. A wider search can still find lower ones. A sputtered or ALD film isn't made so, and its structure may differ.", "known_errors": "An initial-state shift can have the wrong sign beside a defect: in our first 450 or so defects, r²SCAN's hole added 0.4 to 1.0 eV at a hydroxyl, and took 0.3 to 1.0 eV from a metal with trapped electrons, 0.2 ± 0.1 from a hydride's metal and 0.1 ± 0.2 from an O beside a vacancy. Beside a charged defect that was alone, with no free carriers, the shifts would be roughly 0.2 eV higher for each positive charge and lower for each negative one, which can be 100% of them, and that isn't added. The few drawn atoms leave the zero of the shifts with a hole unsure by about 0.04 eV, or 8% of a shift of 0.5 eV. In five defects' cells, a cutoff of 600 eV or four k-points moved r²SCAN's shifts by at most 0.01 eV, or 2% of their mean size. Between gases, such shifts were within about 5% of those of PySCF with all electrons, though each metal had only two or three gases. No larger cell was tried, and no second code has repeated a film.", "lab_check": "Against hydroxyls' measured O 1s shifts in eight crystalline hydroxides and oxyhydroxides, r²SCAN's were 14% (0.16 eV) off on average, mostly too small, which passes our bar of 25%. LAK's and HSE06's were 12% off. In amorphous InGaZnO₄, ZnGa₂O₄ and ZnAl₂O₄, seven separations of O 1s from a metal's line, less the same in that metal's own oxide, were 92% (0.23 eV) off in r²SCAN, which misses that bar, though the sources themselves scatter by 0.1 to 0.3 eV. The shifts of metal–metal bonds in GaSe and InSe had the right sign and were 33% too small, but are too few for a test. No shift at a vacancy or a hydride was checked.", "series": "XPS shifts: oxygen vacancies in amorphous In–Ga–Zn oxide (In:Ga:Zn = 3:1:1)", "cell": {"name": "cell 1, site 112", "atoms_with_no_defect": "In42 Ga14 Zn14 O98", "side_Å": 13.01, "film's_density_g/cm³": 6.27}, "charge": "0", "metals_about_the_vacant_site_in_the_perfect_film": "In2Ga", "atoms_within_4_Å_of_the_defect_or_described_below,_by_their_numbers_in_this_cell,_xyz_in_Å": "the vacant site: 0.00 0.00 0.00; Ga 52: -0.08 0.57 -1.46; In 41: 1.33 0.83 1.13; O 129: -1.90 -0.06 -1.34; In 12: -2.40 -1.02 0.41; O 147: 2.37 -1.09 1.32; O 108: 0.36 0.10 2.91; O 87: 2.73 1.21 -0.45; O 151: 1.82 -2.18 -1.14; O 131: -0.08 2.46 -1.83; O 150: -0.42 -2.76 1.58; O 99: -2.53 0.20 2.03; O 101: 0.05 -0.21 -3.29; O 81: 1.19 3.04 1.16; In 37: 1.56 -3.05 0.77; In 22: 3.54 -0.98 -0.56; O 71: -1.78 3.23 0.67; In 9: 1.46 -1.80 -3.12; O 82: -0.30 -2.96 -2.60", "about_this_form": ["In r²SCAN this form's highest filled level lies over the conduction edge or within 0.3 eV of it, so in a larger cell the band may take its electrons."], "atoms": [{"line": "O 1s of atom 150", "is": "the most changed O within 4 Å", "neighbours_(and_how_many_O_each_metal_has)": "Ga at 1.85 Å (4 O), In at 2.15 Å (6 O), In at 2.18 Å (6 O)", "from_the_defect_Å": 3.21, "in_the_perfect_film": "Ga at 1.88 Å (4 O), In at 2.17 Å (6 O), In at 2.24 Å (6 O), In at 2.38 Å (5 O)", "moved_from_there_Å": 0.09, "initial-state_shift_in_r²SCAN_eV": 0.56, "of_which_the_change_from_the_perfect_film_eV": -0.3, "shift_with_the_hole_eV": {"r²SCAN": 0.5, "LAK": 0.52, "HSE06": 0.51}}, {"line": "Ga 2p of atom 52", "is": "a metal with a share of the trapped electrons", "neighbours": "O at 1.92, 1.93 and 1.99 Å; nearest metal In at 2.96 Å", "from_the_defect_Å": 1.58, "in_the_perfect_film": "O at 1.83, 1.84, 1.88 and 1.89 Å; nearest metal In at 3.08 Å", "moved_from_there_Å": 0.37, "s_electrons_gained_in_r²SCAN": 0.13, "initial-state_shift_in_r²SCAN_eV": 0.31, "of_which_the_change_from_the_perfect_film_eV": -0.01, "shift_with_the_hole_eV": {"r²SCAN": -0.43, "LAK": -0.48, "HSE06": -0.47}}, {"line": "In 3d of atom 41", "is": "a metal with a share of the trapped electrons", "neighbours": "O at 2.15, 2.16, 2.20, 2.22 and 2.35 Å; nearest metal Ga at 2.96 Å", "from_the_defect_Å": 1.93, "in_the_perfect_film": "O at 2.11, 2.14, 2.16, 2.19, 2.20 and 2.24 Å; nearest metal In at 3.25 Å", "moved_from_there_Å": 0.18, "s_electrons_gained_in_r²SCAN": 0.06, "initial-state_shift_in_r²SCAN_eV": -0.06, "of_which_the_change_from_the_perfect_film_eV": 0.49, "shift_with_the_hole_eV": {"r²SCAN": -0.63, "LAK": -0.68, "HSE06": -0.71}}], "other_atoms_within_4_Å": {"columns": "the atom (and its neighbours), its distance from the defect in Å, its initial-state shift in r²SCAN, and the change in that from the perfect film, in eV", "rows": ["O 129 (In2Ga, was In3Ga) 2.33 0.70 0.28", "In 12 (4 O, was 5 O) 2.64 0.70 0.24", "O 147 (In3Ga) 2.93 -0.17 -0.05", "O 108 (In3Ga) 2.94 -0.07 0.02", "O 87 (In3Zn) 3.02 -0.44 -0.04", "O 151 (In3Zn) 3.06 -0.46 -0.04", "O 131 (InGa2Zn, was Ga2Zn) 3.06 0.53 -0.22", "O 99 (In3) 3.25 0.19 0.22", "O 101 (In3Ga) 3.30 0.37 -0.19", "O 81 (In4) 3.47 -0.20 0.05", "In 37 (6 O) 3.51 -0.16 -0.08", "In 22 (6 O) 3.71 0.07 -0.09", "O 71 (In2Ga) 3.74 -0.01 0.03", "In 9 (5 O) 3.89 -0.23 -0.04", "O 82 (In3) 3.95 -0.55 -0.03"]}, "initial-state_shifts_in_r²SCAN_of_the_cell's_97_O": {"mean_change_from_the_perfect_film_of_the_12_within_4_Å_eV": -0.02, "greatest_eV": {"here": 0.81, "at_the_same_sites_in_the_perfect_film": 0.86}, "number_over_+0.8_eV": {"here": 1, "at_the_same_sites_in_the_perfect_film": 3}}, "mean_seconds_for_one_hole_on_16_vCPUs,_with_the_last_two_starting_from_r²SCAN's_orbitals": {"the start in PBEsol": 287, "r²SCAN": 455, "LAK": 495, "HSE06": 2614}, "run_times": ["r²SCAN ground state, with core levels and field gradients, in VASP, 2 runs (167 to 168 atoms): 529 to 807 s each on 16 vCPUs (AMD EPYC, Intel Xeon).", "single points with a core hole in r²SCAN, then LAK, then HSE06, in VASP, 3 runs (167 atoms): 3,338 to 4,685 s each on 16 vCPUs (AMD EPYC, Intel Xeon).", "LAK ground state, with core levels and field gradients, in VASP (167 atoms): 745 s on 16 vCPUs (AMD EPYC).", "HSE06 ground state, with core levels and field gradients, in VASP (167 atoms): 3,713 s on 16 vCPUs (AMD EPYC)."]}